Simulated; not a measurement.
{"formula": "YAg2Si2", "space_group": "I4/mmm", "property": "surface energy and work function", "of": {"face": "(0 0 1)", "termination": "half a plane of Ag, with Si at 1.54 Å beneath it as cut"}, "method": {"name": "r²SCAN on a slab", "program": "dft", "known_error": "In our r²SCAN tests, work functions were 0.2 eV too low on average and up to 0.7 (37 faces of 16 crystals), and five elements' mean surface energies within 21% of measurement; compounds' are untested."}, "notes": ["The surface stress is rough: in our test on one face of a metal, it went from 0.8 to 1.9 N/m with the mesh and the thickness.", "The cut leaves half of one plane on each side, and a face that ends in a whole plane can have very different values.", "The cut breaks 23.4 Ag–Si (2.58 Å), 23.4 Y–Ag (3.39 Å) and 11.7 Ag–Ag (2.93 Å) bonds per nm², for the two new faces together.", "The slab is bare and stoichiometric. A learned potential (PET-OMat) chose its cut and starting positions, from which r²SCAN relaxed it. A reconstruction may have been missed, and no other thickness was tried."], "structure": {"cell": {"a": 4.137, "c": 10.733}, "sites": [["Y", "2a", 0, 0, 0], ["Ag", "4d", 0, 0.5, 0.25], ["Si", "4e", 0, 0, 0.3937]], "relaxed_in": "r²SCAN", "starting_structure": "a calculated one from the Materials Cloud three-dimensional crystals database, as copied in the data set Massive Atomic Diversity", "slab": {"atoms": 30, "thickness_A": 16.1, "surface_cell": {"a": 5.85, "b": 5.85, "gamma": 90.0}}}, "values": {"surface_energy_J_per_m2": 1.26, "work_function_eV": 3.58, "tensile_surface_stress_averaged_over_directions_N_per_m": 0.1, "outer_atoms_move_out_from_slab_middle_A": {"Ag": -0.48}}, "ground_state": {"method": "r²SCAN", "program": "dft", "energy_above_hull_meV_per_atom": 0, "magnetic_order": "none"}, "notes_on_the_results": {"notes": ["Another cut of this face gives 1.31 J/m², as the mean of its two sides."]}, "run_times": {"this_property": ["The learned potential PET-OMat, first guess at the structure, which DFT may not use (5 atoms): 9 s on 4 vCPUs (AMD EPYC).", "The learned potential PET-OMat, screening and relaxations of candidate slabs, 3 runs (at most 112 atoms): from 33 s (1 face) to 91 s (12 faces) on 16 vCPUs, summing to 2.6 min.", "r²SCAN relaxation in a fixed cell, 5 runs (cell with vacuum): from 13 s (15 atoms, 81 k-points, 6 steps) to 63 s (40 atoms, 30 k-points, 5 steps) on 16 vCPUs (AMD EPYC), summing to 3.6 min.", "r²SCAN single point, 6 runs: from 16 s (10 atoms, 1,300 k-points) to 66 s (40 atoms, 63 k-points, cell with vacuum) on 16 vCPUs (AMD EPYC), summing to 4.2 min.", "r²SCAN single point, 4 runs: from 40 s (5 atoms, 2,548 k-points) to 56 s (5 atoms, 2,340 k-points) on 4 vCPUs (AMD EPYC), summing to 3.1 min.", "Together these used 3.0 vCPU-hours.", "These runs were for 5 cuts of its faces together."]}}